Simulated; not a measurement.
{"series": "Ions by the loss of O from SO2Hₙ, in the gas", "what_changes": "the number of H ligands, n", "about": "These values are gathered from the members' own records, and the series may have further members that aren't given here. A pair of members is compared in the methods that have both. The methods disagree on it if two put it in opposite orders, each by more than any stated margin, and it's otherwise too close to tell if one is within that margin. Signs are counted likewise. A percentage is null where the mean size is within the margin. Agreement between methods doesn't show that they're right.", "quantities": [{"quantity": "the threshold at 0 K of dissociative attachment, with the electron on what is lost, in eV", "methods_and_checks": ["A threshold is the least energy that an electron has to bring for the parts at rest, with no barrier or resonance calculated, and a negative one means that the step gives out energy. Single points in PySCF, in a triple-zeta basis with diffuse functions (quadruple zeta for CCSD(T)), on ωB97X-D3(BJ) structures, with a shared spin–orbit shift and, unless the value is vertical, zero-point energy. A member may never have been made. Each ion has the lowest form that any start reached. Other isomers weren't searched for, and may lie lower. Thresholds of attachment aren't checked against measurements."], "members": [{"member": "e⁻ + SO2 → SO + O⁻", "ωB97M-V": 4.05, "PBE0-D3(BJ)": 3.94, "r²SCAN-D4": 3.93, "B2GP-PLYP-D3(BJ)": 4.0, "CCSD(T)": 4.12}, {"member": "e⁻ + HSO2 → S(O)H + O⁻", "ωB97M-V": 2.26, "PBE0-D3(BJ)": 2.44, "r²SCAN-D4": 2.53, "B2GP-PLYP-D3(BJ)": 2.37, "CCSD(T)": 2.35}, {"member": "e⁻ + SO2H2 → S(O)H2 + O⁻", "ωB97M-V": 2.82, "PBE0-D3(BJ)": 2.98, "r²SCAN-D4": 3.0, "B2GP-PLYP-D3(BJ)": 2.92, "CCSD(T)": 2.95}], "agreement": {"margin": 0.05, "all methods": {"on_each_member's_sign": {"agree": 3, "disagree": 0}, "on_each_pair's_order": {"agree": 3, "disagree": 0}}, "PBE0-D3(BJ) against ωB97M-V": {"on_each_member's_sign": {"agree": 3, "disagree": 0}, "on_each_pair's_order": {"agree": 3, "disagree": 0}, "mean_difference": 0.0767, "mean_absolute_difference_as_percent_of_the_mean_size": 4.9, "mean_absolute_difference_in_changes_between_members_as_percent_of_their_mean_size": 16.2}, "r²SCAN-D4 against ωB97M-V": {"on_each_member's_sign": {"agree": 3, "disagree": 0}, "on_each_pair's_order": {"agree": 3, "disagree": 0}, "mean_difference": 0.11, "mean_absolute_difference_as_percent_of_the_mean_size": 6.2, "mean_absolute_difference_in_changes_between_members_as_percent_of_their_mean_size": 21.8}, "B2GP-PLYP-D3(BJ) against ωB97M-V": {"on_each_member's_sign": {"agree": 3, "disagree": 0}, "on_each_pair's_order": {"agree": 3, "disagree": 0}, "mean_difference": 0.0533, "mean_absolute_difference_as_percent_of_the_mean_size": 2.8, "mean_absolute_difference_in_changes_between_members_as_percent_of_their_mean_size": 8.9}, "CCSD(T) against ωB97M-V": {"on_each_member's_sign": {"agree": 3, "disagree": 0}, "on_each_pair's_order": {"agree": 3, "disagree": 0}, "mean_difference": 0.0967, "mean_absolute_difference_as_percent_of_the_mean_size": 3.2, "mean_absolute_difference_in_changes_between_members_as_percent_of_their_mean_size": 3.4}}}, {"quantity": "the threshold at 0 K of dissociative ionisation, in eV", "methods_and_checks": ["A threshold is the least energy that an electron has to bring for the parts at rest, with no barrier or resonance calculated, and a negative one means that the step gives out energy. Single points in PySCF, in a triple-zeta basis with diffuse functions (quadruple zeta for CCSD(T)), on ωB97X-D3(BJ) structures, with a shared spin–orbit shift and, unless the value is vertical, zero-point energy. A member may never have been made. Each ion has the lowest form that any start reached. Other isomers weren't searched for, and may lie lower. The check that follows covers only the members that are marked as within it. On 16 measured thresholds of dissociative ionisation (of halomethanes, three hydrides and three carbonyls), ωB97M-V is off by a mean of 0.25 eV (2.1%), which passes the limit of 3% that was set beforehand, as do its trends."], "members": [{"member": "e⁻ + SO2 → SO⁺ + O + 2 e⁻", "ωB97M-V": 15.82, "PBE0-D3(BJ)": 15.84, "r²SCAN-D4": 15.99, "B2GP-PLYP-D3(BJ)": 15.69, "CCSD(T)": 15.77}, {"member": "e⁻ + HSO2 → S(O)H⁺ + O + 2 e⁻", "ωB97M-V": 13.71, "PBE0-D3(BJ)": 14.03, "r²SCAN-D4": 14.27, "B2GP-PLYP-D3(BJ)": 13.73, "CCSD(T)": 13.64}, {"member": "e⁻ + SO2H2 → S(O)H2⁺ + O + 2 e⁻", "ωB97M-V": 14.27, "PBE0-D3(BJ)": 14.26, "r²SCAN-D4": 14.36, "B2GP-PLYP-D3(BJ)": 14.35, "CCSD(T)": 14.41}], "agreement": {"margin": 0.05, "all methods": {"on_each_member's_sign": {"agree": 3, "disagree": 0}, "on_each_pair's_order": {"agree": 3, "disagree": 0}}, "PBE0-D3(BJ) against ωB97M-V": {"on_each_member's_sign": {"agree": 3, "disagree": 0}, "on_each_pair's_order": {"agree": 3, "disagree": 0}, "mean_difference": 0.11, "mean_absolute_difference_as_percent_of_the_mean_size": 0.8, "mean_absolute_difference_in_changes_between_members_as_percent_of_their_mean_size": 15.6}, "r²SCAN-D4 against ωB97M-V": {"on_each_member's_sign": {"agree": 3, "disagree": 0}, "on_each_pair's_order": {"agree": 3, "disagree": 0}, "mean_difference": 0.273, "mean_absolute_difference_as_percent_of_the_mean_size": 1.9, "mean_absolute_difference_in_changes_between_members_as_percent_of_their_mean_size": 22.3}, "B2GP-PLYP-D3(BJ) against ωB97M-V": {"on_each_member's_sign": {"agree": 3, "disagree": 0}, "on_each_pair's_order": {"agree": 3, "disagree": 0}, "mean_difference": -0.01, "mean_absolute_difference_as_percent_of_the_mean_size": 0.5, "mean_absolute_difference_in_changes_between_members_as_percent_of_their_mean_size": 10.0}, "CCSD(T) against ωB97M-V": {"on_each_member's_sign": {"agree": 3, "disagree": 0}, "on_each_pair's_order": {"agree": 3, "disagree": 0}, "mean_difference": 0.00667, "mean_absolute_difference_as_percent_of_the_mean_size": 0.6, "mean_absolute_difference_in_changes_between_members_as_percent_of_their_mean_size": 10.0}}}, {"quantity": "the threshold at 0 K of dissociative attachment, with the electron on what remains, in eV", "methods_and_checks": ["A threshold is the least energy that an electron has to bring for the parts at rest, with no barrier or resonance calculated, and a negative one means that the step gives out energy. Single points in PySCF, in a triple-zeta basis with diffuse functions (quadruple zeta for CCSD(T)), on ωB97X-D3(BJ) structures, with a shared spin–orbit shift and, unless the value is vertical, zero-point energy. A member may never have been made. Each ion has the lowest form that any start reached. Other isomers weren't searched for, and may lie lower. Thresholds of attachment aren't checked against measurements."], "members": [{"member": "e⁻ + SO2 → SO⁻ + O", "ωB97M-V": 4.39, "PBE0-D3(BJ)": 4.25, "r²SCAN-D4": 4.43, "B2GP-PLYP-D3(BJ)": 4.36, "CCSD(T)": 4.43}, {"member": "e⁻ + HSO2 → S(O)H⁻ + O", "ωB97M-V": 2.51, "PBE0-D3(BJ)": 2.68, "r²SCAN-D4": 2.93, "B2GP-PLYP-D3(BJ)": 2.54, "CCSD(T)": 2.48}, {"member": "e⁻ + SO2H2 → S(O)H2⁻ (as loosely held pieces) + O", "note": "S(O)H2⁻ has 1 stretched or broken S–O bond (3.12 Å), 1 stretched or broken S–H bond (2.11 Å) and 1 new O–H contact at a bonding distance (1.01 Å). Without the long bonds, its pieces are SH (Hirshfeld charge -0.76) and OH (Hirshfeld charge -0.24). So this value isn't comparable with an intact ion's.", "ωB97M-V": 3.48, "PBE0-D3(BJ)": 3.53, "r²SCAN-D4": 3.61, "B2GP-PLYP-D3(BJ)": 3.5, "CCSD(T)": 3.52}], "agreement": {"margin": 0.05, "all methods": {"on_each_member's_sign": {"agree": 3, "disagree": 0}, "on_each_pair's_order": {"agree": 3, "disagree": 0}}, "PBE0-D3(BJ) against ωB97M-V": {"on_each_member's_sign": {"agree": 3, "disagree": 0}, "on_each_pair's_order": {"agree": 3, "disagree": 0}, "mean_difference": 0.0267, "mean_absolute_difference_as_percent_of_the_mean_size": 3.5, "mean_absolute_difference_in_changes_between_members_as_percent_of_their_mean_size": 16.5}, "r²SCAN-D4 against ωB97M-V": {"on_each_member's_sign": {"agree": 3, "disagree": 0}, "on_each_pair's_order": {"agree": 3, "disagree": 0}, "mean_difference": 0.197, "mean_absolute_difference_as_percent_of_the_mean_size": 5.7, "mean_absolute_difference_in_changes_between_members_as_percent_of_their_mean_size": 20.2}, "B2GP-PLYP-D3(BJ) against ωB97M-V": {"on_each_member's_sign": {"agree": 3, "disagree": 0}, "on_each_pair's_order": {"agree": 3, "disagree": 0}, "mean_difference": 0.00667, "mean_absolute_difference_as_percent_of_the_mean_size": 0.8, "mean_absolute_difference_in_changes_between_members_as_percent_of_their_mean_size": 3.2}, "CCSD(T) against ωB97M-V": {"on_each_member's_sign": {"agree": 3, "disagree": 0}, "on_each_pair's_order": {"agree": 3, "disagree": 0}, "mean_difference": 0.0167, "mean_absolute_difference_as_percent_of_the_mean_size": 1.1, "mean_absolute_difference_in_changes_between_members_as_percent_of_their_mean_size": 3.7}}}]}